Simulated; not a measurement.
{"material": "amorphous Hf₉₅La₅ oxide", "nominal_atomic_percent": {"Hf": 31.93, "La": 1.68, "O": 66.39}, "how_its_cells_were_made": "The learned potential PET-MAD-S 1.6 cooled 6 melts of about 101 atoms (starting temperature 4300 to 4500 K) at 95 to 99 K/ps, with its pressure corrected to DFT's, to 45% of their starting temperature, and then to 300 K in a few ps. VASP, in r²SCAN+rVV10 without spin, then relaxed each glass's atoms and volume at 0 K. Springs kept the hot anions from pairing. So fast a quench leaves more disorder than a real glass has, and the composition may really crystallise or unmix.", "cell": "Number 3 of 6. One cell's values scatter about the glass's.", "atoms_in_the_cell": {"Hf": 32, "La": 2, "O": 67}, "structure": {"method": "A learned potential's quench, last relaxed in r²SCAN+rVV10 by our DFT code.", "cubic_cell_side_angstrom": 10.742, "positions_angstrom": {"Hf": [[3.5, 6.45, 10.13], [10.39, 6.88, 3.23], [2.46, 8.52, 2.56], [8.36, 2.2, 4.48], [2.76, 5.57, 4.88], [8.6, 3.31, 8.08], [0.58, 1.33, 5.56], [4.09, 3.5, 1.84], [6.16, 4.46, 10.19], [8.12, 9.4, 10.44], [2.06, 1.08, 0.92], [9.72, 9.19, 5.93], [1.14, 6.24, 7.84], [10.63, 10.42, 2.82], [5.75, 1.37, 5.92], [7.73, 4.29, 2.33], [0.37, 3.77, 2.3], [5.8, 8.07, 8.6], [2.91, 9.82, 9.2], [7.51, 9.94, 3.25], [8.29, 6.47, 7.53], [9.21, 5.96, 0.21], [4.05, 0.19, 3.68], [6.04, 1.33, 9.13], [5.94, 5.03, 5.5], [10.41, 4.56, 5.42], [5.25, 10.25, 0.86], [8.75, 1.71, 0.53], [0.74, 8.11, 10.68], [2.13, 8.83, 6.13], [5.23, 8.31, 5.5], [0.16, 0.73, 8.66]], "La": [[5.78, 6.96, 2.27], [3.1, 3.13, 7.88]], "O": [[4.37, 5.16, 0.68], [6.55, 3.02, 4.98], [6.63, 5.28, 3.65], [0.86, 5.15, 3.78], [0.57, 9.63, 9.47], [2.22, 7.77, 9.09], [4.03, 1.74, 4.8], [9.36, 3.81, 0.96], [2.32, 9.75, 0.49], [8.27, 8.37, 6.84], [0.09, 1.42, 1.49], [5.3, 10.3, 5.28], [4.87, 3.02, 9.6], [0.9, 2.74, 4.2], [9.99, 2.49, 9.22], [8.72, 6.27, 2.32], [9.4, 8.95, 3.88], [7.2, 1.88, 7.48], [2.43, 5.16, 9.0], [0.2, 5.71, 1.45], [9.46, 8.02, 0.34], [2.01, 10.68, 2.79], [9.66, 6.41, 5.05], [10.71, 6.51, 9.56], [6.22, 6.91, 6.73], [3.67, 4.48, 3.4], [5.87, 0.22, 2.76], [2.07, 10.3, 7.44], [6.07, 3.46, 1.41], [7.54, 4.73, 6.74], [8.04, 2.16, 2.48], [10.01, 0.18, 6.91], [3.94, 1.31, 1.72], [9.22, 0.24, 9.89], [2.48, 7.18, 1.01], [7.73, 7.57, 9.25], [0.86, 10.04, 4.98], [9.31, 3.94, 3.7], [4.35, 9.01, 2.22], [8.15, 5.05, 9.21], [2.69, 6.93, 6.52], [1.49, 4.75, 6.33], [9.55, 2.79, 6.12], [5.3, 6.06, 9.16], [0.45, 8.57, 2.06], [4.36, 8.84, 7.38], [6.63, 9.89, 9.02], [4.55, 8.38, 10.18], [4.18, 4.46, 6.15], [4.58, 6.65, 4.55], [4.67, 1.34, 7.56], [0.34, 8.02, 6.82], [4.4, 0.27, 9.95], [2.08, 3.18, 1.32], [1.72, 7.35, 4.03], [3.39, 9.12, 4.54], [6.63, 8.33, 4.02], [7.46, 2.77, 9.85], [10.01, 5.25, 7.39], [8.89, 10.45, 1.71], [9.84, 0.87, 4.16], [7.16, 5.63, 0.76], [7.54, 0.41, 4.92], [1.95, 1.14, 9.68], [6.88, 0.63, 0.27], [1.16, 2.04, 7.28], [6.82, 8.91, 1.25]]}}, "density": {"method": "The volume that VASP's r²SCAN+rVV10 gave after the learned potential's quench.", "known_error": "It was 4% from the measured density (root mean square) in 45 oxide glasses and dense films.", "g_per_cm3": 9.46}, "thermal_conductivity": {"method": "Calculated by the harmonic theory of Allen and Feldman, in r²SCAN+rVV10 without spin, by our plane-wave PAW DFT code. That relaxed the cell's atoms again at its volume, to 0.003 eV/Å, and found its force constants by perturbation theory, at 500 eV and Γ. They were interpolated to 4×4×4 wavevectors, with the long-ranged forces of the Born charges. A mode's diffusivity sums its couplings to the others by the heat flux, and we gave that sum's delta function a Gaussian's standard deviation of 1.1 meV, which is four spacings of the lower half of the modes. The modes have Bose–Einstein statistics, and the structure is frozen at every temperature. Anharmonicity, the long free paths of sound waves, any electrons' heat and a film's interfaces are left out.", "known_error": "It usually reads low, and it failed its check on films. For about 55 bulk oxide glasses at room temperature, it gave a median 0.8 of the measured value, and 0.65 to 1.1 for eight in ten. About a quarter of those were measured as diffusivities, which we multiplied by our own heat capacities. For 19 oxide and nitride films the median was 0.8 too, but that range was 0.5 to 1.6, and it predicted the changes between one laboratory's films no better than assuming none. In–Zn and In–Ga–Zn oxides read 0.45 to 0.75, and no oxide of Hf or Zr could be checked. Other temperatures are nearly unchecked, and the cold values can be much lower still, as Si₃N₄'s was at 100 K.", "at_300_k_w_per_m_k": 0.844, "along_x_y_and_z_at_300_k_w_per_m_k": [0.838, 0.886, 0.808], "by_temperature_w_per_m_k": {"100 K": 0.405, "150 K": 0.564, "200 K": 0.688, "250 K": 0.779, "300 K": 0.844, "400 K": 0.925, "500 K": 0.97, "600 K": 0.997}}, "dielectric_response": {"method": "Perturbation theory in r²SCAN+rVV10 by our DFT code, on a shifted 2×2×2 mesh, with the ions' part from the harmonic modes at Γ. One soft mode can dominate that part in a cell.", "known_error": "These weren't themselves checked against measurements. In 356 oxide cells both constants were a median 2% above those of a method in VASP, whose static constant erred by about 25% against measured oxides. That one was 1.6 to 1.8 times too high for five of nine films with much La or Zr, and only 0.4 to 0.6 of the four highest measured constants, those of Nb₂O₅, SrTa₂O₆, LaLuO₃ and a bismuth borate.", "electronic_dielectric_constant": 4.45, "static_dielectric_constant": 19.8, "mean_born_charges_e": {"Hf": 4.93, "La": 4.45, "O": -2.49}}, "run_times": ["r²SCAN+rVV10 relaxation, perturbation theory with a field and Allen–Feldman sums in our DFT code (101 atoms): 889 s on 16 vCPUs (AMD EPYC)."]}